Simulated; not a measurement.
{"material": "amorphous Ge₄₀As₂₆Se₃₄", "nominal_atomic_percent": {"As": 26.0, "Ge": 40.0, "Se": 34.0}, "how_its_cells_were_made": "A learned potential (a NEP) cooled 6 melts of about 100 atoms (starting temperature 1200 K) at 0.7 K/ps, under 0.3 GPa, and another, PET-MAD, annealed them. VASP, in r²SCAN+rVV10 without spin, then relaxed each glass's atoms and volume at 0 K. The melts were cooled under a load, which was chosen to bring six trial glasses near their measured densities. So fast a quench leaves more disorder than a real glass has, and the composition may really crystallise or unmix.", "cell": "Number 4 of 6. One cell's values scatter about the glass's.", "atoms_in_the_cell": {"As": 26, "Ge": 40, "Se": 34}, "structure": {"method": "A learned potential's quench, last relaxed in r²SCAN+rVV10 by our DFT code.", "cubic_cell_side_angstrom": 13.7, "positions_angstrom": {"As": [[0.04, 0.0, 12.85], [8.69, 8.25, 3.34], [13.1, 9.04, 13.52], [10.92, 1.44, 11.09], [1.94, 2.67, 6.67], [10.45, 5.47, 5.0], [11.56, 12.68, 13.39], [4.94, 8.06, 11.67], [8.96, 5.59, 7.01], [12.56, 11.07, 1.31], [13.53, 13.31, 5.97], [4.19, 9.86, 8.15], [0.23, 6.22, 3.85], [13.32, 5.88, 12.8], [2.5, 4.83, 10.14], [5.79, 12.55, 13.26], [13.38, 8.56, 3.3], [10.4, 1.76, 6.97], [2.78, 10.9, 0.28], [12.44, 4.57, 9.05], [9.85, 2.06, 2.84], [1.13, 6.75, 10.95], [12.78, 5.71, 6.0], [12.53, 12.6, 3.76], [1.69, 8.78, 0.77], [3.99, 10.13, 10.61]], "Ge": [[9.17, 13.67, 3.92], [5.96, 11.66, 10.87], [4.71, 7.66, 2.73], [7.81, 1.53, 7.25], [10.79, 3.01, 4.92], [5.16, 4.6, 6.63], [2.2, 8.31, 8.74], [6.75, 11.44, 5.75], [1.99, 0.59, 5.25], [0.21, 3.55, 12.5], [7.75, 4.97, 2.67], [11.66, 5.63, 11.07], [2.75, 7.45, 12.67], [6.21, 2.46, 0.48], [4.66, 6.03, 10.18], [2.75, 11.75, 7.57], [0.83, 11.05, 6.24], [12.98, 1.97, 0.43], [11.55, 11.32, 11.34], [0.98, 12.38, 1.04], [3.83, 1.0, 10.13], [7.22, 4.34, 12.91], [7.52, 10.48, 3.46], [9.67, 9.75, 11.39], [10.37, 7.61, 10.37], [9.46, 5.03, 12.05], [3.83, 11.14, 2.59], [9.09, 12.45, 8.44], [13.14, 2.54, 10.32], [3.82, 2.12, 13.63], [10.74, 12.76, 5.62], [0.4, 1.18, 8.24], [2.32, 6.6, 5.14], [8.49, 7.72, 0.89], [2.62, 3.85, 12.37], [12.29, 8.0, 6.73], [1.51, 10.25, 3.96], [12.2, 1.22, 2.74], [10.23, 3.81, 8.3], [2.26, 0.25, 2.73]], "Se": [[10.66, 2.41, 13.3], [0.04, 9.5, 8.01], [8.21, 9.7, 13.26], [9.11, 10.9, 6.38], [6.53, 6.24, 0.61], [11.62, 9.2, 4.82], [7.39, 3.84, 5.92], [1.85, 6.27, 7.41], [5.77, 13.44, 9.33], [4.19, 2.64, 7.57], [3.38, 8.73, 4.79], [9.1, 2.78, 10.2], [5.91, 4.07, 10.92], [2.23, 2.43, 1.75], [7.09, 0.22, 5.11], [3.91, 13.04, 5.99], [1.87, 13.12, 9.41], [8.76, 12.08, 2.16], [4.01, 4.99, 4.54], [5.51, 6.55, 7.97], [6.75, 7.0, 4.12], [3.18, 5.51, 0.31], [7.37, 0.64, 13.09], [4.6, 13.48, 2.39], [11.49, 12.23, 9.14], [5.81, 9.76, 1.82], [3.69, 13.65, 12.52], [13.54, 9.99, 11.37], [10.3, 6.35, 0.38], [8.28, 6.51, 10.47], [10.26, 8.01, 7.98], [13.15, 2.75, 4.36], [7.95, 10.55, 9.81], [6.24, 2.98, 2.78]]}}, "density": {"method": "The volume that VASP's r²SCAN+rVV10 gave after the learned potential's quench.", "known_error": "It was about 4% under the measured density in 32 chalcogenide glasses and films.", "g_per_cm3": 4.87}, "thermal_conductivity": {"method": "Calculated by the harmonic theory of Allen and Feldman, in r²SCAN+rVV10 without spin, by our plane-wave PAW DFT code. That relaxed the cell's atoms again at its volume, to 0.003 eV/Å, and found its force constants by perturbation theory, at 300 eV and Γ. They were interpolated to 4×4×4 wavevectors, with the long-ranged forces of the Born charges. A mode's diffusivity sums its couplings to the others by the heat flux, and we gave that sum's delta function a Gaussian's standard deviation of 0.47 meV, which is four spacings of the lower half of the modes. The modes have Bose–Einstein statistics, and the structure is frozen at every temperature. Anharmonicity, the long free paths of sound waves, any electrons' heat and a film's interfaces are left out.", "known_error": "It usually reads low, and it failed its check on changes. For about 35 chalcogenide glasses and films at room temperature, it gave a median of about 0.75 of the measured value, and 0.6 to 1.15 for eight in ten. Most bulk selenides read about 0.7, as did Ge₂Sb₂Te₅, the best-measured film, while one laboratory's films and two Te-rich glasses mostly read high. It followed the changes among bulk Ge–Ga–Se glasses, but among like tellurides it did worse than assuming none. Other temperatures are unchecked, and many such glasses soften or crystallise below 600 K.", "at_300_k_w_per_m_k": 0.207, "along_x_y_and_z_at_300_k_w_per_m_k": [0.2, 0.221, 0.2], "by_temperature_w_per_m_k": {"100 K": 0.181, "150 K": 0.196, "200 K": 0.202, "250 K": 0.205, "300 K": 0.207, "400 K": 0.209, "500 K": 0.21, "600 K": 0.21}}, "dielectric_response": {"method": "Perturbation theory in r²SCAN+rVV10 by our DFT code, on one shifted k-point, with the ions' part from the harmonic modes at Γ. One soft mode can dominate that part in a cell.", "known_error": "These weren't checked against measurements, and defect levels in a quenched cell's gap can inflate them. In 99 chalcogenide cells the electronic constant was a median 6% above that of a method in VASP, and the static one 9%. In this cell, the program warned that the k-points may be too few for this response.", "electronic_dielectric_constant": 14.3, "static_dielectric_constant": 20.2, "mean_born_charges_e": {"As": -0.17, "Ge": 1.79, "Se": -1.98}}, "run_times": ["r²SCAN+rVV10 relaxation, perturbation theory with a field and Allen–Feldman sums in our DFT code (100 atoms): 1,057 s on 16 vCPUs (AMD EPYC)."]}